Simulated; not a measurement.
{"formula": "HfNiAl", "space_group": "P-62m", "property": "plasma frequency and Fermi velocity", "method": {"name": "r²SCAN", "program": "The DFT code and BoltzTraP2 26.3.1", "known_error": "In our tests on 28 metals, its plasma frequencies missed the measured ones by 13% in the median and were mostly too high, most of all in the magnets Fe and FeSn, at 1.7 and 2.6 times the measured."}, "notes": ["BoltzTraP2 interpolated the bands from 336 irreducible k-points. The sums over the Fermi surface are at 300 K, without spin–orbit coupling. The plasma frequency is Drude's, unscreened. All electrons are taken to have one mean free path λ, which isn't calculated. Correlations that make electrons heavier are left out."], "caution": "Some of these results are doubtful; see the notes after them.", "values": {"plasma_frequency_eV": 3.04, "rms_fermi_velocity_1e5_m_per_s": 4.29, "resistivity_times_mean_free_path_1e-16_ohm_m2": 24.1, "lowest_plasma_frequency_eV": 0.99, "highest_plasma_frequency_eV": 5.08, "resistivity_times_mean_free_path_along_best_axis_1e-16_ohm_m2": 8.94, "resistivity_times_mean_free_path_along_worst_axis_1e-16_ohm_m2": 162}, "structure": {"cell": {"a": 6.851, "c": 3.416}, "sites": [["Hf", "3f", 0.4078, 0, 0], ["Ni", "1a", 0, 0, 0], ["Ni", "2d", "1/3", "2/3", 0.5], ["Al", "3g", 0.7498, 0, 0.5]], "relaxed_in": "r²SCAN", "starting_structure": "a calculated one from the Materials Project"}, "ground_state": {"method": "r²SCAN", "program": "dft", "energy_above_hull_meV_per_atom": 0, "magnetic_order": "none"}, "notes_on_the_results": {"notes": ["The plasma frequency is 0.99 eV in the ab plane and 5.08 along c, with a root mean square of 3.04.", "The resistivity times λ is 162 × 10⁻¹⁶ Ω m² in the ab plane and 8.94 along c, with a harmonic mean of 24.1.", "Its free electrons move almost only along one direction. Such a metal often opens a gap by a Peierls distortion, which needs a larger cell or less symmetry than the relaxation allows."]}, "run_times": {"this_property": ["r²SCAN single point with band energies, 2 runs (9 atoms, 432 k-points): 31 s (bands at 64 k-points) and 41 s (bands at 140 k-points) on 4 vCPUs (AMD EPYC).", "r²SCAN single point with band energies, 3 runs (9 atoms, 432 k-points): from 23 s (bands at 320 k-points) to 33 s (bands at 336 k-points) on 16 vCPUs, summing to 84 s.", "BoltzTraP2, band interpolation and Boltzmann transport, 3 runs (9 atoms): from 4 s (5 bands, 64 irreducible k-points) to 4 s (6 bands, 336 irreducible k-points) on 4 vCPUs (Intel Xeon), summing to 12 s.", "Together these used 28 vCPU-minutes."]}}